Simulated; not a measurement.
{"formula": "BaLaSi2", "space_group": "Cmcm", "property": "Bader charges", "method": {"name": "r²SCAN, with Bader's analysis of the density", "program": "our DFT code", "known_error": "In our tests on over 100 crystals, our DFT code's and VASP's mean charges of an element differed by 0.01 e in the median, and by about 0.3 e at most, in perchlorates, where our DFT code's match a calculation with all the electrons."}, "notes": ["A Bader charge is not an oxidation state: in a salt it's usually smaller, and in an alloy it also counts how the atoms share the space.", "Our own script averages the atoms' charges, and gives any maximum of the density on a bond between two like atoms of a non-metal or metalloid to those atoms.", "Electrons between the atoms, as in an electride, count as an atom's unless the density has a maximum there."], "caution": "The crystal's structure or ground state is in some doubt; see the notes after the results.", "structure": {"cell": {"a": 4.66, "b": 15.044, "c": 6.766}, "sites": [["Ba", "4c", 0, 0.2221, 0.25], ["La", "4c", 0, 0.9518, 0.25], ["Si", "8f", 0, 0.4256, 0.5692]], "relaxed_in": "r²SCAN", "starting_structure": "a calculated one from the Materials Project"}, "values": {"mean_charges_e": {"Ba": 1.04, "La": 1.12, "Si": -1.08}, "mean_basin_volumes_Å3": {"Ba": 32.6, "La": 28.6, "Si": 28.6}}, "ground_state": {"method": "r²SCAN", "program": "our DFT code", "energy_above_hull_meV_per_atom": 0, "magnetic_order": "antiferromagnetic"}, "notes_on_the_results": {"notes": ["The remaining notes are on the crystal's structure and ground state.", "Only some starts reach its moments, and DFT often gives such a metal moments that the real one lacks, so this one's may not be real."]}, "run_times": {"this_property": ["Our DFT code, r²SCAN single point with Bader charges (16 atoms, 192 k-points, spin-polarised): 85 s on 16 vCPUs (Intel Xeon)."]}}